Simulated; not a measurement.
{"material": "amorphous SiO₂/largely crystalline HfO₂ with an oxide layer of 50% Ge and 50% Nb", "family": "dipole layers between amorphous silica and largely crystalline hafnia", "design": {"dopant": "Nb", "codopant": "Ge", "share": 50}, "added_cations_1e14_per_cm2": {"Ge": 3.63, "Nb": 3.63}, "method": "Learned potentials made this structure. NEP89 quenched the two films, and PET-MAD relaxed them, and then, with every mass set to 25 u, melted the middle of the stack at 5000 K, held it at 3200 K for 4.5 ps, cooled it to 1400 K in 9 ps and then to 100 K, and relaxed it. r²SCAN at 500 eV (PAW, Γ point, dipole correction) then relaxed it for up to 12 steps, towards 0.12 eV/Å. Atoms tagged 0 stayed where the potentials put them, and those tagged 2 moved as one body. The undoped stacks' and crystalline oxides' values were calculated beforehand in the DFT code, with the same PAW files. A threshold shift is the vacuum step of a blank, which is the same stack with a layer of HfO₂, less this stack's.", "check_against_measurements": "This method missed its check: for six elements, differences between mean shifts were 0.32 V off, where 0.25 was allowed and predicting no change gives 0.44. That supports a large change's direction, and not its size. The other quantities are unchecked. No measured shift was compared for Ge. No measured shift was compared for Nb.", "limits": "There is no silicon channel, gate metal or fixed charge, and the layer was put at the interface by hand. The potentials have no explicit long-range electrostatics. PET-MAD's energies favour large dipoles more than r²SCAN's do, so it probably exaggerates differences between layers. The slab's free faces can set its gap. The melt's height is fixed by an assumed volume for each oxide, which the added thickness mostly repeats.", "note": "This is one small glass. Its step scatters from glass to glass by 0.6 to 1.2 V, depending on the layer, so only the mean of many is a prediction. A state's shares are as the DFT code divides it among the atoms, and another division would give other shares.", "zero_of_the_shifts": "The blank only adds HfO₂ to HfO₂, which should shift nothing, yet its vacuum step lies 0.26 ± 0.05 V from that of the stack with no layer, for an unknown cause. So the zero of these shifts is unsure by about that much, and those from the blank were mostly more negative than the measured ones. This layer's mean shift is negative from the blank and positive from the stack with no layer, so the calculation doesn't show which way it moves a threshold.", "threshold_shift_of_all_cells_V": {"mean": -0.135, "standard_error": 0.064, "cells": 125, "mean_from_the_stack_with_no_layer": 0.124}, "r2SCAN": {"vacuum_step_hafnia_less_silica_eV": -1.298, "slab_gap_eV": 3.048, "highest_filled_state_shares": {"O": 0.96, "Si": 0.0, "Hf": 0.04, "Nb": 0.0, "Ge": 0.0}, "lowest_empty_state_shares": {"O": 0.32, "Si": 0.0, "Hf": 0.03, "Nb": 0.63, "Ge": 0.02}, "threshold_shift_V": -0.291, "largest_force_left_eV_per_angstrom": 0.252, "dopants": {"Ge": {"effective_coordination_number": 4.0, "oxygen_bond_angstrom": 1.763, "share_of_its_oxygens_on_Si": 0.2, "share_of_its_oxygens_on_Hf": 0.6}, "Nb": {"effective_coordination_number": 4.38, "oxygen_bond_angstrom": 1.903, "share_of_its_oxygens_on_Si": 0.24, "share_of_its_oxygens_on_Hf": 0.53}}, "Si_O_Si_bridges": 43, "oxygens_on_one_Si": 10, "O_O_bonds": 0}, "structure_from_the_learned_potentials": {"cell_angstrom": [10.5, 10.5, 30.0], "elements": "O Si O O Si O O O O O O O Si Si O O Si Si O O Si O O O O O O Si Si O Si Si O Si Si Si O Si O O O Si Si O O O O O Si Si O O Si Si O O O O O O Si O O O O Si O O O O Si O O O O Hf O O Hf O O O O O O O Hf O O O O O O Hf O O O O Hf O O O Hf Hf O O Hf Hf O O O O O O O O Hf O Hf O Hf Hf O Hf O Hf O Hf O Hf Hf O Hf O O Hf O Hf Hf O O Hf O Hf O O O O Nb O Ge O O O Ge Ge O O Nb O Nb O O O O Ge O O Nb O", "tags": "11101010001001110000010010011111101100010101111100010010000101001011001012222211221111222121212211221211112221111112122212222121211121212221121111111111111111111111111111", "positions_angstrom": [[2.567, 5.601, 10.507], [3.014, 6.758, 11.538], [0.1, 1.89, 10.488], [10.174, 3.996, 5.49], [3.171, 0.371, 13.927], [6.128, 1.006, 5.968], [5.568, 1.499, 10.418], [4.032, 7.667, 8.591], [0.287, 7.834, 7.806], [8.171, 8.088, 8.155], [3.843, 0.564, 12.448], [9.475, 1.37, 5.881], [5.433, 10.312, 6.862], [3.361, 4.362, 9.801], [9.231, 0.197, 11.673], [8.279, 9.962, 14.074], [9.619, 8.668, 8.556], [2.504, 10.096, 7.124], [2.319, 4.42, 5.868], [2.261, 8.677, 6.322], [0.765, 8.012, 6.261], [6.694, 6.713, 10.167], [1.303, 0.606, 6.751], [10.314, 9.224, 5.65], [9.956, 8.6, 10.139], [5.412, 8.695, 6.544], [7.575, 3.194, 5.792], [7.637, 3.631, 12.576], [5.057, 0.298, 11.402], [4.914, 4.529, 10.259], [7.177, 9.296, 13.009], [9.06, 1.496, 10.765], [10.403, 4.326, 10.076], [4.936, 7.294, 7.287], [5.775, 5.679, 11.037], [0.878, 3.267, 10.876], [6.409, 2.52, 8.094], [6.594, 1.3, 9.155], [6.242, 6.45, 7.734], [2.402, 3.134, 10.285], [8.523, 5.543, 8.714], [9.534, 9.127, 11.594], [10.264, 0.127, 6.535], [8.134, 1.084, 9.515], [8.949, 4.163, 13.338], [0.992, 3.485, 12.505], [6.806, 4.87, 11.959], [6.391, 10.447, 12.235], [9.132, 2.937, 6.198], [0.816, 5.0, 6.122], [6.099, 10.469, 8.345], [2.618, 8.132, 10.783], [6.217, 2.586, 6.469], [9.75, 4.507, 8.588], [4.628, 6.573, 11.816], [9.269, 3.171, 7.802], [0.504, 5.069, 7.72], [4.152, 6.164, 6.41], [0.719, 6.55, 5.558], [4.63, 9.597, 10.408], [3.755, 4.588, 6.641], [8.118, 8.427, 11.991], [2.544, 9.824, 8.716], [3.454, 4.271, 8.205], [0.111, 8.958, 12.838], [7.463, 6.754, 8.727], [2.497, 3.306, 15.385], [8.179, 2.654, 11.431], [3.888, 0.28, 6.721], [4.923, 3.544, 6.142], [3.466, 8.826, 9.603], [9.679, 10.195, 7.998], [10.271, 4.355, 17.916], [2.768, 2.387, 22.49], [0.042, 2.379, 22.685], [4.172, 7.628, 22.98], [2.8, 0.63, 24.441], [8.052, 0.631, 24.442], [8.644, 5.446, 14.808], [2.467, 0.624, 17.184], [0.036, 5.875, 22.689], [8.046, 4.13, 24.456], [1.395, 5.244, 20.128], [9.349, 4.048, 20.839], [6.139, 6.904, 17.29], [6.677, 3.568, 20.004], [9.419, 4.126, 22.98], [2.796, 4.127, 24.451], [0.361, 0.624, 24.5], [2.221, 5.498, 17.475], [2.759, 5.873, 22.493], [5.226, 1.323, 17.974], [8.009, 5.873, 22.495], [10.03, 5.749, 20.042], [8.019, 2.389, 22.495], [0.043, 9.374, 22.681], [6.874, 0.982, 20.099], [0.709, 9.743, 18.833], [1.51, 2.378, 24.073], [8.049, 7.626, 24.446], [4.427, 4.272, 20.774], [5.607, 7.633, 24.51], [6.119, 5.723, 20.55], [8.339, 2.372, 20.247], [7.823, 6.104, 19.527], [4.586, 0.504, 20.854], [4.172, 4.13, 22.98], [6.761, 2.381, 24.077], [5.288, 9.378, 22.688], [5.283, 3.423, 16.079], [9.485, 0.711, 20.882], [2.786, 9.309, 14.284], [10.304, 7.068, 18.39], [8.919, 6.243, 16.647], [5.019, 8.92, 16.379], [0.357, 7.627, 24.505], [5.67, 7.186, 15.244], [5.612, 0.63, 24.503], [9.424, 7.624, 22.977], [5.605, 4.13, 24.509], [6.238, 9.597, 20.681], [4.178, 0.632, 22.976], [2.797, 7.626, 24.448], [6.756, 5.879, 24.08], [5.293, 2.382, 22.687], [5.116, 2.194, 19.847], [5.285, 5.881, 22.694], [9.878, 9.397, 20.231], [2.766, 9.377, 22.492], [3.08, 4.921, 19.292], [8.081, 7.45, 17.971], [7.023, 1.145, 15.824], [1.509, 9.374, 24.072], [1.176, 7.534, 15.638], [8.018, 9.377, 22.493], [3.817, 2.246, 16.673], [0.355, 4.125, 24.506], [9.429, 0.626, 22.975], [6.759, 9.378, 24.074], [2.967, 8.25, 17.851], [9.888, 7.543, 20.953], [1.505, 5.874, 24.077], [5.847, 7.633, 21.036], [6.31, 10.288, 17.029], [8.106, 9.016, 19.528], [1.739, 1.214, 13.914], [4.106, 0.989, 15.082], [8.892, 2.033, 18.339], [9.795, 9.014, 14.566], [9.126, 7.356, 14.396], [2.499, 7.574, 14.44], [3.808, 6.679, 15.111], [4.537, 6.38, 19.165], [0.251, 4.903, 15.267], [9.444, 3.031, 17.067], [6.703, 2.772, 15.361], [6.726, 5.653, 14.694], [0.209, 9.837, 16.006], [1.659, 9.548, 17.274], [2.175, 6.764, 12.93], [1.052, 2.935, 14.391], [10.351, 2.282, 15.746], [7.874, 9.065, 16.813], [5.563, 9.17, 18.828], [6.693, 2.818, 13.621], [4.7, 7.85, 18.005], [8.103, 3.709, 16.068], [6.144, 8.403, 13.805], [0.552, 5.916, 16.863], [3.527, 3.091, 18.599]]}, "structure_after_r2SCAN": {"cell_angstrom": [10.5, 10.5, 30.0], "elements": "O Si O O Si O O O O O O O Si Si O O Si Si O O Si O O O O O O Si Si O Si Si O Si Si Si O Si O O O Si Si O O O O O Si Si O O Si Si O O O O O O Si O O O O Si O O O O Si O O O O Hf O O Hf O O O O O O O Hf O O O O O O Hf O O O O Hf O O O Hf Hf O O Hf Hf O O O O O O O O Hf O Hf O Hf Hf O Hf O Hf O Hf O Hf Hf O Hf O O Hf O Hf Hf O O Hf O Hf O O O O Nb O Ge O O O Ge Ge O O Nb O Nb O O O O Ge O O Nb O", "tags": "11101010001001110000010010011111101100010101111100010010000101001011001012222211221111222121212211221211112221111112122212222121211121212221121111111111111111111111111111", "positions_angstrom": [[2.535, 5.573, 10.48], [2.99, 6.732, 11.5], [0.067, 1.876, 10.508], [10.174, 3.996, 5.49], [3.227, 0.272, 13.844], [6.128, 1.006, 5.968], [5.527, 1.49, 10.382], [4.032, 7.667, 8.591], [0.287, 7.834, 7.806], [8.171, 8.088, 8.155], [3.795, 0.46, 12.331], [9.475, 1.37, 5.881], [5.433, 10.312, 6.862], [3.347, 4.333, 9.794], [9.163, 0.234, 11.723], [8.098, 9.872, 14.096], [9.619, 8.668, 8.556], [2.504, 10.096, 7.124], [2.319, 4.42, 5.868], [2.261, 8.677, 6.322], [0.765, 8.012, 6.261], [6.708, 6.649, 10.179], [1.303, 0.606, 6.751], [10.314, 9.224, 5.65], [9.963, 8.671, 10.152], [5.412, 8.695, 6.544], [7.575, 3.194, 5.792], [7.618, 3.591, 12.576], [5.044, 0.254, 11.329], [4.893, 4.492, 10.267], [7.116, 9.244, 12.919], [9.019, 1.498, 10.766], [10.407, 4.306, 10.073], [4.936, 7.294, 7.287], [5.755, 5.641, 11.044], [0.879, 3.238, 10.865], [6.409, 2.52, 8.094], [6.594, 1.3, 9.155], [6.242, 6.45, 7.734], [2.392, 3.095, 10.25], [8.523, 5.543, 8.714], [9.535, 9.17, 11.632], [10.264, 0.127, 6.535], [8.127, 1.051, 9.505], [8.985, 4.137, 13.217], [1.058, 3.444, 12.487], [6.699, 4.806, 12.042], [6.371, 10.436, 12.173], [9.132, 2.937, 6.198], [0.816, 5.0, 6.122], [6.099, 10.469, 8.345], [2.594, 8.119, 10.771], [6.217, 2.586, 6.469], [9.75, 4.507, 8.588], [4.596, 6.557, 11.768], [9.269, 3.171, 7.802], [0.504, 5.069, 7.72], [4.152, 6.164, 6.41], [0.719, 6.55, 5.558], [4.665, 9.529, 10.356], [3.755, 4.588, 6.641], [8.124, 8.417, 11.947], [2.544, 9.824, 8.716], [3.454, 4.271, 8.205], [0.008, 9.039, 12.95], [7.463, 6.754, 8.727], [2.701, 3.188, 15.316], [8.093, 2.673, 11.351], [3.888, 0.28, 6.721], [4.923, 3.544, 6.142], [3.451, 8.81, 9.592], [9.679, 10.195, 7.998], [10.459, 4.17, 17.907], [2.99, 1.912, 22.386], [0.264, 1.904, 22.58], [4.394, 7.153, 22.876], [3.022, 0.155, 24.336], [8.274, 0.156, 24.337], [8.821, 5.347, 14.75], [2.647, 0.348, 17.01], [0.258, 5.4, 22.585], [8.268, 3.654, 24.351], [1.579, 4.866, 20.077], [9.557, 3.562, 20.717], [6.286, 6.657, 17.217], [6.885, 3.064, 19.937], [9.641, 3.65, 22.876], [3.018, 3.652, 24.346], [0.583, 0.149, 24.395], [2.438, 5.213, 17.453], [2.981, 5.398, 22.388], [5.264, 0.966, 17.842], [8.231, 5.398, 22.39], [10.193, 5.266, 19.88], [8.241, 1.914, 22.39], [0.264, 8.898, 22.577], [7.106, 0.464, 19.566], [0.977, 9.465, 18.757], [1.732, 1.903, 23.968], [8.271, 7.151, 24.341], [4.657, 3.849, 20.672], [5.829, 7.158, 24.406], [6.351, 5.287, 20.444], [8.55, 1.887, 20.133], [8.012, 5.649, 19.354], [4.958, 0.104, 20.79], [4.394, 3.654, 22.875], [6.983, 1.906, 23.973], [5.51, 8.903, 22.584], [5.487, 3.205, 16.176], [9.623, 0.185, 20.768], [2.878, 9.22, 14.292], [10.562, 6.827, 18.37], [9.201, 6.012, 16.614], [5.449, 8.865, 16.365], [0.579, 7.152, 24.4], [5.815, 7.2, 15.164], [5.834, 0.154, 24.398], [9.646, 7.149, 22.873], [5.827, 3.654, 24.404], [6.55, 9.164, 20.626], [4.4, 0.156, 22.872], [3.019, 7.151, 24.343], [6.978, 5.404, 23.976], [5.515, 1.907, 22.583], [5.283, 1.791, 19.703], [5.507, 5.406, 22.589], [10.161, 8.892, 20.092], [2.988, 8.902, 22.387], [3.262, 4.552, 19.25], [8.222, 7.11, 17.869], [7.305, 1.02, 16.032], [1.73, 8.899, 23.968], [1.439, 7.392, 15.735], [8.24, 8.902, 22.388], [3.96, 2.009, 16.558], [0.576, 3.65, 24.402], [9.651, 0.151, 22.87], [6.981, 8.903, 23.97], [3.233, 8.016, 17.722], [10.029, 7.062, 20.85], [1.727, 5.398, 23.972], [6.196, 7.195, 20.943], [6.715, 10.11, 17.271], [8.358, 8.598, 19.379], [1.816, 1.122, 13.861], [4.248, 0.895, 14.907], [9.2, 1.792, 18.255], [9.624, 8.985, 14.698], [9.288, 7.252, 14.38], [2.621, 7.487, 14.394], [3.976, 6.617, 15.003], [4.734, 6.024, 19.137], [0.466, 4.764, 15.214], [9.64, 2.875, 17.012], [6.905, 2.589, 15.428], [6.932, 5.654, 14.733], [0.333, 9.684, 15.97], [1.838, 9.283, 17.139], [2.165, 6.716, 12.907], [1.222, 2.862, 14.352], [10.537, 2.158, 15.691], [8.234, 8.74, 16.616], [5.77, 8.78, 18.845], [6.837, 2.7, 13.692], [4.889, 7.519, 18.0], [8.297, 3.581, 16.048], [6.041, 8.266, 13.558], [0.809, 5.764, 16.826], [3.646, 2.728, 18.553]]}, "run_times": ["melt and quench of 2 cells with the learned potential PET-MAD, 64 runs (170 atoms): 2,487 to 5,472 s each on 4 vCPUs (AMD EPYC, Intel Xeon).", "r²SCAN relaxation, 128 runs (170 atoms): 121 to 1,749 s each on 16 vCPUs (AMD EPYC, Intel Xeon).", "HSE06 single point, 4 runs (170 atoms): 461 to 986 s each on 16 vCPUs (AMD EPYC, Intel Xeon)."]}